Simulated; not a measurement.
{"series": "Cr adatoms on bare faces of compounds and semiconductors", "what_changes": "the substrate", "about": "These values are gathered from the members' own records, and the series may have further members that aren't given here. A pair of members is compared in the methods that have both. The methods disagree on it if two put it in opposite orders, each by more than any stated margin, and it's otherwise too close to tell if one is within that margin. Signs are counted likewise. A percentage is null where the mean size is within the margin. Agreement between methods doesn't show that they're right.", "quantities": [{"quantity": "barrier for hopping, in the easiest direction, in eV", "methods_and_checks": ["Plane-wave PAW in the DFT code. Sites and paths were searched on a learned potential that was corrected to each member's first method, and were converged in every semilocal one, while any hybrid's values are single points. A barrier for hopping is the highest saddle on the lowest route that was found from the adatom's lowest site to a copy of it, less that site's energy. On flat faces, mostly of metals, r²SCAN+rVV10's barriers have a median error of 26% against 87 measurements, which misses our mark of 20%. Only 9 of them weren't on metals."], "members": [{"member": "bare AlN(10-10)", "note": "Its own record lists a doubt.", "r²SCAN+rVV10": 0.229, "rev-vdW-DF2": 0.206, "PBEsol": 0.214, "HSE06": 0.307}, {"member": "bare CoSi₂(111), ending in a Si–Co–Si trilayer", "note": "Its own record lists a doubt.", "r²SCAN+rVV10": 1.159, "rev-vdW-DF2": 1.284, "RPBE": 1.147}, {"member": "bare GaAs(110)", "note": "Its own record lists a doubt.", "r²SCAN+rVV10": 0.499, "rev-vdW-DF2": 0.573, "PBEsol": 0.64, "HSE06": 0.369}, {"member": "bare GaN(10-10)", "note": "Its own record lists a doubt, and the adatom is only metastable on the surface. A rearranged structure has an adsorption energy of -2.85 eV in r²SCAN+rVV10.", "r²SCAN+rVV10": 0.387, "rev-vdW-DF2": 0.332, "PBEsol": 0.358, "HSE06": 0.497}, {"member": "bare MgO(100)", "r²SCAN+rVV10": 0.221, "rev-vdW-DF2": 0.203, "PBEsol": 0.245, "HSE06": 0.205}, {"member": "bare NiAl(110)", "r²SCAN+rVV10": 0.276, "rev-vdW-DF2": 0.292, "RPBE": 0.256}, {"member": "bare NiSi(010), in the setting Pnma, whose b is the shortest axis", "note": "Its own record lists a doubt, and the adatom is only metastable on the surface. A rearranged structure has an adsorption energy of -3.91 eV in r²SCAN+rVV10.", "r²SCAN+rVV10": 0.882, "rev-vdW-DF2": 0.977, "RPBE": 0.842}, {"member": "bare RuAl(110)", "note": "Its own record lists a doubt.", "rev-vdW-DF2": 0.775, "r²SCAN+rVV10": 0.613, "RPBE": 0.633}, {"member": "bare Si(100), with buckled dimers (p(2×2))", "note": "Its own record lists a doubt, and the adatom is only metastable on the surface. A rearranged structure has an adsorption energy of -3.56 eV in r²SCAN+rVV10.", "r²SCAN+rVV10": 0.431, "rev-vdW-DF2": 0.481, "PBEsol": 0.621, "HSE06": 0.425}, {"member": "bare TaC(100)", "r²SCAN+rVV10": 0.299, "rev-vdW-DF2": 0.32, "RPBE": 0.34}, {"member": "bare TiC(100)", "r²SCAN+rVV10": 0.188, "rev-vdW-DF2": 0.144, "RPBE": 0.157}, {"member": "bare TiN(100)", "note": "Its own record lists a doubt.", "r²SCAN+rVV10": 0.272, "rev-vdW-DF2": 0.48, "RPBE": 0.345}, {"member": "bare TiN(111), ending in Ti", "note": "Its own record lists a doubt.", "rev-vdW-DF2": 0.119, "r²SCAN+rVV10": 0.102, "RPBE": 0.101}, {"member": "bare ZrN(100)", "note": "Its own record lists a doubt.", "r²SCAN+rVV10": 0.563, "rev-vdW-DF2": 0.671, "RPBE": 0.464}, {"member": "bare cubic TaN(100), distorted", "note": "Its own record lists a doubt.", "rev-vdW-DF2": 0.546, "r²SCAN+rVV10": 0.454}, {"member": "bare monoclinic HfO₂(-111)", "note": "Its own record lists a doubt.", "r²SCAN+rVV10": 0.552, "rev-vdW-DF2": 0.683, "PBEsol": 1.001, "HSE06": 0.403}, {"member": "bare monoclinic ZrO₂(-111)", "note": "Its own record lists a doubt.", "r²SCAN+rVV10": 0.685, "rev-vdW-DF2": 0.873, "PBEsol": 1.197, "HSE06": 0.618}, {"member": "bare wurtzite ZnO(10-10)", "note": "Its own record lists a doubt, and the adatom is only metastable on the surface. A rearranged structure has an adsorption energy of -2.62 eV in r²SCAN+rVV10.", "r²SCAN+rVV10": 0.096, "rev-vdW-DF2": 0.166, "PBEsol": 0.234, "HSE06": 0.206}, {"member": "bare β-Mo₂N(001)", "note": "Its own record lists a doubt.", "rev-vdW-DF2": 0.52, "r²SCAN+rVV10": 0.44, "RPBE": 0.474}, {"member": "bare θ-TaN(0001), ending in Ta", "note": "Its own record lists a doubt.", "rev-vdW-DF2": 0.119, "r²SCAN+rVV10": 0.097, "RPBE": 0.102}], "agreement": {"margin": 0.02, "all methods": {"on_each_member's_sign": {"agree": 20, "disagree": 0}, "on_each_pair's_order": {"agree": 169, "disagree": 9, "too_close_to_tell": 12}}, "rev-vdW-DF2 against r²SCAN+rVV10": {"on_each_member's_sign": {"agree": 20, "disagree": 0}, "on_each_pair's_order": {"agree": 177, "disagree": 3, "too_close_to_tell": 10}, "mean_difference": 0.0659, "mean_absolute_difference_as_percent_of_the_mean_size": 18.9, "mean_absolute_difference_in_changes_between_members_as_percent_of_their_mean_size": 29.0}, "RPBE against r²SCAN+rVV10": {"on_each_member's_sign": {"agree": 11, "disagree": 0}, "on_each_pair's_order": {"agree": 51, "disagree": 0, "too_close_to_tell": 4}, "mean_difference": -0.00273, "mean_absolute_difference_as_percent_of_the_mean_size": 7.7, "mean_absolute_difference_in_changes_between_members_as_percent_of_their_mean_size": 14.1}, "PBEsol against r²SCAN+rVV10": {"on_each_member's_sign": {"agree": 8, "disagree": 0}, "on_each_pair's_order": {"agree": 24, "disagree": 0, "too_close_to_tell": 4}, "mean_difference": 0.176, "mean_absolute_difference_as_percent_of_the_mean_size": 48.3, "mean_absolute_difference_in_changes_between_members_as_percent_of_their_mean_size": 99.6}, "HSE06 against r²SCAN+rVV10": {"on_each_member's_sign": {"agree": 8, "disagree": 0}, "on_each_pair's_order": {"agree": 21, "disagree": 5, "too_close_to_tell": 2}, "mean_difference": -0.00875, "mean_absolute_difference_as_percent_of_the_mean_size": 21.5, "mean_absolute_difference_in_changes_between_members_as_percent_of_their_mean_size": 52.1}}}, {"quantity": "barrier for hopping, in any other direction, in eV", "methods_and_checks": ["Plane-wave PAW in the DFT code. Sites and paths were searched on a learned potential that was corrected to each member's first method, and were converged in every semilocal one, while any hybrid's values are single points. A barrier for hopping is the highest saddle on the lowest route that was found from the adatom's lowest site to a copy of it, less that site's energy. On flat faces, mostly of metals, r²SCAN+rVV10's barriers have a median error of 26% against 87 measurements, which misses our mark of 20%. Only 9 of them weren't on metals."], "members": [{"member": "bare AlN(10-10)", "note": "Its own record lists a doubt.", "r²SCAN+rVV10": 0.994, "rev-vdW-DF2": 1.176, "PBEsol": 1.219, "HSE06": 1.019}, {"member": "bare GaAs(110)", "note": "Its own record lists a doubt.", "r²SCAN+rVV10": 1.248, "rev-vdW-DF2": 1.426, "PBEsol": 1.635, "HSE06": 0.933}, {"member": "bare GaN(10-10)", "note": "Its own record lists a doubt, and the adatom is only metastable on the surface. A rearranged structure has an adsorption energy of -2.85 eV in r²SCAN+rVV10.", "r²SCAN+rVV10": 1.225, "rev-vdW-DF2": 1.372, "PBEsol": 1.369, "HSE06": 1.221}, {"member": "bare NiAl(110)", "r²SCAN+rVV10": 0.407, "rev-vdW-DF2": 0.394, "RPBE": 0.335}, {"member": "bare NiSi(010), in the setting Pnma, whose b is the shortest axis", "note": "Its own record lists a doubt, and the adatom is only metastable on the surface. A rearranged structure has an adsorption energy of -3.91 eV in r²SCAN+rVV10.", "r²SCAN+rVV10": 1.442, "rev-vdW-DF2": 1.492, "RPBE": 1.415}, {"member": "bare cubic TaN(100), distorted", "note": "Its own record lists a doubt.", "rev-vdW-DF2": 0.562, "r²SCAN+rVV10": 0.49}, {"member": "bare monoclinic HfO₂(-111)", "note": "Its own record lists a doubt.", "r²SCAN+rVV10": 0.604, "rev-vdW-DF2": 0.709, "PBEsol": 1.025, "HSE06": 0.44}, {"member": "bare wurtzite ZnO(10-10)", "note": "Its own record lists a doubt, and the adatom is only metastable on the surface. A rearranged structure has an adsorption energy of -2.62 eV in r²SCAN+rVV10.", "r²SCAN+rVV10": 1.07, "rev-vdW-DF2": 1.363, "PBEsol": 1.407, "HSE06": 0.949}], "agreement": {"margin": 0.02, "all methods": {"on_each_member's_sign": {"agree": 8, "disagree": 0}, "on_each_pair's_order": {"agree": 23, "disagree": 4, "too_close_to_tell": 1}}, "rev-vdW-DF2 against r²SCAN+rVV10": {"on_each_member's_sign": {"agree": 8, "disagree": 0}, "on_each_pair's_order": {"agree": 27, "disagree": 0, "too_close_to_tell": 1}, "mean_difference": 0.127, "mean_absolute_difference_as_percent_of_the_mean_size": 13.9, "mean_absolute_difference_in_changes_between_members_as_percent_of_their_mean_size": 24.4}, "PBEsol against r²SCAN+rVV10": {"on_each_member's_sign": {"agree": 5, "disagree": 0}, "on_each_pair's_order": {"agree": 9, "disagree": 1}, "mean_difference": 0.303, "mean_absolute_difference_as_percent_of_the_mean_size": 29.4, "mean_absolute_difference_in_changes_between_members_as_percent_of_their_mean_size": 47.1}, "HSE06 against r²SCAN+rVV10": {"on_each_member's_sign": {"agree": 5, "disagree": 0}, "on_each_pair's_order": {"agree": 6, "disagree": 3, "too_close_to_tell": 1}, "mean_difference": -0.116, "mean_absolute_difference_as_percent_of_the_mean_size": 12.2, "mean_absolute_difference_in_changes_between_members_as_percent_of_their_mean_size": 55.3}, "RPBE against r²SCAN+rVV10": {"on_each_member's_sign": {"agree": 2, "disagree": 0}, "on_each_pair's_order": {"agree": 1, "disagree": 0}, "mean_difference": -0.0495, "mean_absolute_difference_as_percent_of_the_mean_size": 5.4, "mean_absolute_difference_in_changes_between_members_as_percent_of_their_mean_size": 4.3}}}, {"quantity": "adsorption energy, in eV", "methods_and_checks": ["Plane-wave PAW in the DFT code. Sites and paths were searched on a learned potential that was corrected to each member's first method, and were converged in every semilocal one, while any hybrid's values are single points. An adsorption energy is from the clean slab and the free atom, and is negative where the atom binds. Against 26 measured adsorption energies of metal atoms, nearly all on metals, r²SCAN+rVV10's median error is 26% (0.53 eV; always guessing the measured median gives 15%), and it binds too strongly in 21. That misses our mark of 10%."], "members": [{"member": "bare AlN(10-10)", "note": "Its own record lists a doubt.", "r²SCAN+rVV10": -1.916, "rev-vdW-DF2": -2.055, "PBEsol": -2.096, "HSE06+D3(BJ)": -2.001}, {"member": "bare CoSi₂(111), ending in a Si–Co–Si trilayer", "note": "Its own record lists a doubt.", "r²SCAN+rVV10": -4.149, "rev-vdW-DF2": -4.158, "RPBE": -3.612}, {"member": "bare GaAs(110)", "note": "Its own record lists a doubt.", "r²SCAN+rVV10": -2.257, "rev-vdW-DF2": -2.394, "PBEsol": -2.72, "HSE06+D3(BJ)": -2.146}, {"member": "bare GaN(10-10)", "note": "Its own record lists a doubt, and the adatom is only metastable on the surface. A rearranged structure has an adsorption energy of -2.85 eV in r²SCAN+rVV10.", "r²SCAN+rVV10": -2.215, "rev-vdW-DF2": -2.33, "PBEsol": -2.296, "HSE06+D3(BJ)": -2.178}, {"member": "bare InAs(110)", "note": "Its own record lists a doubt, and the adatom is only metastable on the surface. A rearranged structure has an adsorption energy of -2.37 eV in r²SCAN+rVV10.", "r²SCAN+rVV10": -2.194, "rev-vdW-DF2": -2.336, "PBEsol": -2.582, "HSE06+D3(BJ)": -2.09}, {"member": "bare InP(110)", "note": "Its own record lists a doubt, and the adatom is only metastable on the surface. A rearranged structure has an adsorption energy of -2.68 eV in r²SCAN+rVV10.", "r²SCAN+rVV10": -2.269, "rev-vdW-DF2": -2.405, "PBEsol": -2.671, "HSE06+D3(BJ)": -2.127}, {"member": "bare MgO(100)", "r²SCAN+rVV10": -0.697, "rev-vdW-DF2": -0.611, "PBEsol": -0.646, "HSE06+D3(BJ)": -0.782}, {"member": "bare NiAl(110)", "r²SCAN+rVV10": -2.58, "rev-vdW-DF2": -2.536, "RPBE": -2.124}, {"member": "bare NiSi(010), in the setting Pnma, whose b is the shortest axis", "note": "Its own record lists a doubt, and the adatom is only metastable on the surface. A rearranged structure has an adsorption energy of -3.91 eV in r²SCAN+rVV10.", "r²SCAN+rVV10": -3.715, "rev-vdW-DF2": -3.819, "RPBE": -3.296}, {"member": "bare RuAl(110)", "note": "Its own record lists a doubt.", "rev-vdW-DF2": -3.355, "r²SCAN+rVV10": -3.114, "RPBE": -2.748}, {"member": "bare Si(100), with buckled dimers (p(2×2))", "note": "Its own record lists a doubt, and the adatom is only metastable on the surface. A rearranged structure has an adsorption energy of -3.56 eV in r²SCAN+rVV10.", "r²SCAN+rVV10": -2.883, "rev-vdW-DF2": -2.828, "PBEsol": -3.376, "HSE06+D3(BJ)": -2.471}, {"member": "bare TaC(100)", "r²SCAN+rVV10": -1.89, "rev-vdW-DF2": -2.207, "RPBE": -1.595}, {"member": "bare TiC(100)", "r²SCAN+rVV10": -2.01, "rev-vdW-DF2": -2.145, "RPBE": -1.599}, {"member": "bare TiN(100)", "note": "Its own record lists a doubt.", "r²SCAN+rVV10": -1.271, "rev-vdW-DF2": -1.581, "RPBE": -0.893}, {"member": "bare TiN(111), ending in Ti", "note": "Its own record lists a doubt.", "rev-vdW-DF2": -3.215, "r²SCAN+rVV10": -3.073, "RPBE": -2.762}, {"member": "bare WC(0001), ending in W", "note": "Its own record lists a doubt.", "r²SCAN+rVV10": -2.9, "rev-vdW-DF2": -2.886, "RPBE": -2.413}, {"member": "bare ZrN(100)", "note": "Its own record lists a doubt.", "r²SCAN+rVV10": -1.739, "rev-vdW-DF2": -1.952, "RPBE": -1.319}, {"member": "bare anatase TiO₂(101)", "note": "Its own record lists a doubt, and the adatom is only metastable on the surface. A rearranged structure has an adsorption energy of -3.28 eV in r²SCAN+rVV10.", "r²SCAN+rVV10": -3.005, "rev-vdW-DF2": -3.081, "PBEsol": -3.489, "HSE06+D3(BJ)": -2.311}, {"member": "bare cubic TaN(100), distorted", "note": "Its own record lists a doubt.", "rev-vdW-DF2": -2.122, "r²SCAN+rVV10": -1.883}, {"member": "bare monoclinic HfO₂(-111)", "note": "Its own record lists a doubt.", "r²SCAN+rVV10": -1.265, "rev-vdW-DF2": -1.315, "PBEsol": -1.617, "HSE06+D3(BJ)": -1.131}, {"member": "bare monoclinic ZrO₂(-111)", "note": "Its own record lists a doubt.", "r²SCAN+rVV10": -1.342, "rev-vdW-DF2": -1.465, "PBEsol": -1.772, "HSE06+D3(BJ)": -1.299}, {"member": "bare tetragonal W₂N(001), of the β-Mo₂N type", "note": "Its own record lists a doubt, and the adatom is only metastable on the surface. A rearranged structure has an adsorption energy of -3.93 eV in rev-vdW-DF2.", "rev-vdW-DF2": -2.965, "r²SCAN+rVV10": -2.822, "RPBE": -2.34}, {"member": "bare wurtzite ZnO(10-10)", "note": "Its own record lists a doubt, and the adatom is only metastable on the surface. A rearranged structure has an adsorption energy of -2.62 eV in r²SCAN+rVV10.", "r²SCAN+rVV10": -1.917, "rev-vdW-DF2": -2.215, "PBEsol": -2.216, "HSE06+D3(BJ)": -1.751}, {"member": "bare α-Al₂O₃(0001)", "note": "Its own record lists a doubt.", "r²SCAN+rVV10": -1.561, "rev-vdW-DF2": -1.475, "PBEsol": -1.432, "HSE06+D3(BJ)": -1.168}, {"member": "bare α-quartz SiO₂(0001), closed by siloxane bridges", "note": "Its own record lists a doubt.", "r²SCAN+rVV10": -0.169, "rev-vdW-DF2": -0.161, "PBEsol": -0.042, "HSE06+D3(BJ)": -0.323}, {"member": "bare β-Mo₂N(001)", "note": "Its own record lists a doubt.", "rev-vdW-DF2": -2.645, "r²SCAN+rVV10": -2.389, "RPBE": -1.971}, {"member": "bare β-Si₃N₄(0001)", "note": "Its own record lists a doubt, and the adatom is only metastable on the surface. A rearranged structure has an adsorption energy of -4.25 eV in r²SCAN+rVV10.", "r²SCAN+rVV10": -4.044, "rev-vdW-DF2": -4.099, "PBEsol": -4.418, "HSE06+D3(BJ)": -3.798}, {"member": "bare θ-TaN(0001), ending in Ta", "note": "Its own record lists a doubt.", "rev-vdW-DF2": -3.44, "r²SCAN+rVV10": -3.493, "RPBE": -3.042}], "agreement": {"margin": 0.02, "all methods": {"on_each_member's_sign": {"agree": 28, "disagree": 0}, "on_each_pair's_order": {"agree": 356, "disagree": 16, "too_close_to_tell": 6}}, "rev-vdW-DF2 against r²SCAN+rVV10": {"on_each_member's_sign": {"agree": 28, "disagree": 0}, "on_each_pair's_order": {"agree": 361, "disagree": 9, "too_close_to_tell": 8}, "mean_difference": -0.108, "mean_absolute_difference_as_percent_of_the_mean_size": 5.8, "mean_absolute_difference_in_changes_between_members_as_percent_of_their_mean_size": 12.8}, "PBEsol against r²SCAN+rVV10": {"on_each_member's_sign": {"agree": 14, "disagree": 0}, "on_each_pair's_order": {"agree": 86, "disagree": 3, "too_close_to_tell": 2}, "mean_difference": -0.26, "mean_absolute_difference_as_percent_of_the_mean_size": 15.3, "mean_absolute_difference_in_changes_between_members_as_percent_of_their_mean_size": 22.9}, "HSE06+D3(BJ) against r²SCAN+rVV10": {"on_each_member's_sign": {"agree": 14, "disagree": 0}, "on_each_pair's_order": {"agree": 85, "disagree": 4, "too_close_to_tell": 2}, "mean_difference": 0.154, "mean_absolute_difference_as_percent_of_the_mean_size": 10.1, "mean_absolute_difference_in_changes_between_members_as_percent_of_their_mean_size": 22.7}, "RPBE against r²SCAN+rVV10": {"on_each_member's_sign": {"agree": 13, "disagree": 0}, "on_each_pair's_order": {"agree": 76, "disagree": 0, "too_close_to_tell": 2}, "mean_difference": 0.418, "mean_absolute_difference_as_percent_of_the_mean_size": 15.5, "mean_absolute_difference_in_changes_between_members_as_percent_of_their_mean_size": 8.1}}}]}